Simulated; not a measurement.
{"title": "The resistivity that dilute Pd adds to W", "method": "Plane-wave PAW DFT in our DFT code, at 570 eV with a Fermi–Dirac smearing of 0.1 eV. In a small cell of 64 sites, r²SCAN relaxed each defect from one or more shaken starts with no symmetry, and the lowest end was searched for lower electronic and magnetic states in each functional but LAK, which is run without spin, and only where r²SCAN finds no moment. A moment that gains under 0.01 eV is dropped. That form, and up to two within 0.2 eV of it, were then relaxed with their symmetry held in a large cell of 216 sites at the crystal's own lattice, which chose between them. The resistivity is that of a lone defect in the infinite metal, to all orders in the large cell's self-consistent potential (on 4×4×4 k-points), and is averaged over its equivalent sites and orientations. One at.% is one defect for each 100 of the crystal's atoms. PBEsol, RPBE and LAK take the same structure, scaled to their own volume of the crystal. It's the cold, dilute limit, with no phonons, clusters or Kondo effect, and with no spin–orbit coupling unless that is named.", "our tests": "In our r²SCAN tests on about ten symmetric defects in six good metals, a denser mesh or a smearing of 0.04 eV changed the resistivity by at most 2%, and a cell of half the size by at most 4% (or 5% for one very weak scatterer). On 28 impurities' places, about twice as many fresh starts of the same kinds found nothing lower by more than about 0.01 eV, but other kinds of start often did. The functionals' spread is no bound on the error. Where H, B, C, N, O, F, P, S, Cl or Ar stands for a host atom, it was also searched from farther off that site. That found a lower form or pair at about one site in five, as their records say. Other guests had that search only in a few roomy hosts. About 600 of the searched sites also had a wider search in VASP, which led to a still lower form or pair at about 4% of them, so some of the rest probably have one too.", "lab check": "This method passed its lab check on elemental metals. The main method differed from the measured residual resistivities of 67 solutes and vacancies, in 12 elemental metals, by 30% on average, where our limit for passing is 35%. The 6 vacancies were off by a factor of 1.6 on average (5 too high), and the 12 solutes in cobalt by a factor of 1.6 on average (11 too low). The worst was a magnetic solute, too low by a factor of 4.9 in r²SCAN, but within a quarter in three other functionals. The main method differed from 6 less certain values, among them Ru's only two, by a factor of 2.3 on average. We found no measurement for Rh, Ir or a compound.", "host": {"formula": "W", "structure": "bcc", "space group": "Im-3m (229)", "a, b and c in r²SCAN, Å": [3.169, 3.169, 3.169]}, "defects": [{"defect": "Pd on the W site", "the added resistivity in the dilute limit, in µΩ·cm per at.%, as a mean over directions": {"r²SCAN": 9.49, "PBEsol": 8.72, "RPBE": 9.39, "LAK": 13.7}, "the methods' range, as % of their mean": 48, "that resistivity from the small cell, in r²SCAN": {"relaxed": 9.22, "with the host's atoms left on their sites": 7.46, "relaxed, with spin–orbit coupling": 9.76}, "the relaxed defect, in r²SCAN": {"nearest atoms' distances from it, Å (and those of their sites in the perfect crystal)": ["8 W at 2.78 (2.74)", "6 W at 3.13 (3.17)"], "largest move of a host atom, Å": 0.04, "swelling of the crystal at a fixed number of sites, Å³, from the stress": -0.6, "Bader charge, e": -0.77}, "search": {"starts": 1}}], "series": ["The resistivity of Pd in place of an atom in conductors for wiring", "The resistivity of foreign atoms on the W site of W"], "structures, in r²SCAN": {"crystal": {"primitive vectors, Å": [[-1.5845, 1.5845, 1.5845], [1.5845, -1.5845, 1.5845], [1.5845, 1.5845, -1.5845]], "atoms, Å": ["W 0 0 0"], "supercell, in primitive vectors": [[6, 0, 0], [0, 6, 0], [0, 0, 6]]}, "Pd on the W site": {"place in the crystal, Å": [0.0, 0.0, 0.0], "nearest atoms, from there": ["Pd 0 0 0", "W 1.604 1.604 -1.604", "W -1.604 -1.604 1.604", "W 1.604 -1.604 1.604", "W -1.604 1.604 -1.604", "W -1.604 1.604 1.604", "W 1.604 1.604 1.604", "W 1.604 -1.604 -1.604", "W -1.604 -1.604 -1.604", "W 3.129 0 0", "W -3.129 0 0", "W 0 3.129 0", "W 0 0 3.129", "W 0 -3.129 0", "W 0 0 -3.129", "W 0 -3.169 3.169", "W 0 3.169 -3.169", "W -3.169 0 3.169", "W 3.169 3.169 0", "W 3.169 0 3.169", "W -3.169 3.169 0", "W 0 3.169 3.169", "W 0 -3.169 -3.169", "W 3.169 0 -3.169", "W 3.169 -3.169 0", "W -3.169 0 -3.169", "W -3.169 -3.169 0"]}}, "run_times": ["r²SCAN relaxation of the perfect crystal in our DFT code (1 atoms): 5 s on 8 vCPUs (AMD EPYC).", "r²SCAN relaxations from several starts, without symmetry, in our DFT code (64 atoms): 1,511 s on 16 vCPUs (AMD EPYC 9755).", "r²SCAN search for lower electronic states in our DFT code (64 atoms): 683 s on 16 vCPUs (AMD EPYC).", "PBEsol stresses of the perfect crystal, for its volume, in our DFT code (1 atoms): 7 s on 8 vCPUs (AMD EPYC).", "PBEsol search for lower electronic states in our DFT code (64 atoms): 203 s on 16 vCPUs (Intel Xeon).", "RPBE stresses of the perfect crystal, for its volume, in our DFT code (1 atoms): 7 s on 8 vCPUs (AMD EPYC).", "RPBE search for lower electronic states in our DFT code (64 atoms): 200 s on 16 vCPUs (Intel Xeon).", "r²SCAN relaxation in our DFT code (216 atoms): 288 s on 16 vCPUs (AMD EPYC 9755).", "r²SCAN residual resistivity in our DFT code, 3 runs (64 to 216 atoms): 89 to 1,036 s each on 16 vCPUs (AMD EPYC 9755).", "PBEsol residual resistivity in our DFT code (216 atoms): 475 s on 16 vCPUs (Intel Xeon 6975P-C).", "RPBE residual resistivity in our DFT code (216 atoms): 641 s on 16 vCPUs (AMD EPYC 9755).", "LAK stresses of the perfect crystal, for its volume, in our DFT code (1 atoms): 7 s on 8 vCPUs (AMD EPYC).", "LAK residual resistivity in our DFT code (216 atoms): 835 s on 16 vCPUs (AMD EPYC 9755).", "r²SCAN+SOC residual resistivity in our DFT code (64 atoms): 419 s on 16 vCPUs (Intel Xeon 6975P-C).", "r²SCAN single point on the perfect supercell in our DFT code, 2 runs (64 to 216 atoms): 17 to 57 s each on 16 vCPUs (AMD EPYC).", "PBEsol single point on the perfect supercell in our DFT code (216 atoms): 54 s on 16 vCPUs (AMD EPYC).", "RPBE single point on the perfect supercell in our DFT code (216 atoms): 72 s on 16 vCPUs (AMD EPYC).", "r²SCAN stresses of the perfect crystal, for its volume, in our DFT code (1 atoms): 6 s on 8 vCPUs (AMD EPYC)."]}